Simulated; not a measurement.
{"formula": "TlGdSiS4", "space_group": "P2_1", "property": "Mössbauer parameters", "of": {"nucleus": "155Gd"}, "method": {"name": "r²SCAN+rVV10", "program": "dft", "known_error": "In our tests its isomer shifts missed 17 measured ones by 0.02 mm/s on average, of a range of 0.7."}, "notes": ["The parameters are for atoms at rest. Velocities are for the γ ray of 86.5 keV. The coupling is eQVzz, for the ground level's tabulated quadrupole moment Q of +1270 mb (Stone, IAEA, INDC(NDS)-0833, 2021).", "The isomer shift is against a source in SmPd₃, from the density at the nucleus by a straight line that is fitted to the measured shifts of 17 sites. Thirteen of those sites are in closely related silicides, and none is in an oxide. In our tests on three metals, Vzz was 0.4 to 1.6 times the measured one.", "Spin–orbit coupling is left out, which can move the gradients at and beside Tl and Gd. In our tests it moved some heavy elements' by next to nothing, and Bi's in Bi₂Se₃ by over half.", "The gradients are those of the magnetic state, whose order, uneven filling of the orbitals or slight distortion can give a site a gradient or an asymmetry that the structure's symmetry forbids.", "Where the asymmetry is near 1, the signs and Vzz's axis say little.", "The remaining notes are on the crystal's structure and ground state.", "The gap in r²SCAN+rVV10 is typically 20 to 30% too narrow, by our tests.", "With spin–orbit coupling a gap in r²SCAN+rVV10 is usually too narrow, so it needn't be nearer the real one than the gap without.", "r²SCAN+rVV10 can choose the wrong magnetic order, or give one to a crystal that really has none."], "caution": "The crystal's structure or ground state is in some doubt; see the notes after the results.", "values": {"sites": {"Gd": {"isomer_shift_mm_per_s": 0.56, "quadrupole_coupling_mm_per_s": 3.21, "Vzz_1e21_V_per_m2": 7.3, "asymmetry": 0.97}}}, "structure": {"cell": {"a": 6.39, "b": 6.564, "c": 8.574, "beta": 108.3}, "sites": [["Tl", "2a", 0.2352, 0, 0.432], ["Gd", "2a", 0.2675, 0.0166, 0.9476], ["Si", "2a", 0.2859, 0.4827, 0.1808], ["S", "2a", 0.0852, 0.4349, 0.9333], ["S", "2a", 0.0924, 0.4835, 0.3383], ["S", "2a", 0.4829, 0.7496, 0.2085], ["S", "2a", 0.4752, 0.7462, 0.7745]], "relaxed_in": "r²SCAN+rVV10", "starting_structure": "a guess, made by putting other elements into another crystal's structure, and relaxing or resizing it with learned potentials"}, "ground_state": {"method": "r²SCAN+rVV10", "program": "dft", "energy_above_hull_meV_per_atom": 0, "magnetic_order": "antiferromagnetic", "kind_of_order_is_decided_in_this_method": false}, "notes_on_the_results": {"notes": ["At Gd the asymmetry is so near 1 that the quadrupole coupling and Vzz have no sign.", "No hyperfine field is given, since in our tests at Eu and Gd its contact part was 3 to 8 times the whole measured field.", "The remaining notes are on the crystal's structure and ground state.", "The magnetic order is undecided, since the lowest states are too close to rank with confidence.", "The gap depends on the order: in r²SCAN+rVV10 and on the same k-points, another state, with a net moment of 7.0 μB per formula unit, has a gap that is 0.07 eV narrower."]}, "run_times": {"this_property": ["r²SCAN+rVV10 single point with electric field gradients (14 atoms, 120 k-points, spin-polarised): 79 s on 16 vCPUs (AMD EPYC)."]}}